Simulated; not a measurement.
{"material": "amorphous Sr₀.₇Ti₀.₃O₁.₃ on 3C-SiC", "family": "amorphous insulators on silicon, germanium and other cubic channels", "design": {"channel": "3C-SiC", "host": "Sr", "guest": "Ti", "share": 0.3, "nitrogen": 0}, "what": "one cell of amorphous Sr₀.₇Ti₀.₃O₁.₃", "formula": "Sr31Ti13O57", "method": "Quenched from the melt with the learned potential PET-MAD, which also gave the vibrations, and relaxed with its cell in r²SCAN (our DFT code). The gap with vibrations is from one snapshot, so its difference from the gap at rest is noisy. A gap is at Γ. It passes over one filled level for every 20 anions, and up to as many empty ones that are spread over fewer than ten atoms. The optical permittivity is from r²SCAN in VASP.", "check_against_measurements": {"summary": "This method failed its check, against internal photoemission from one group on 12 channels and photoemission from seven groups on silicon. Between channels, a change in the insulator's conduction edge over the channel's valence edge was 0.68 eV off (root mean square), where 0.5 was allowed and predicting no change gives 0.70. A change of insulator was 0.69 eV off for electrons, against 0.64, and 0.87 for holes, against 0.92. Without silica, both were about twice as far off as predicting no change. Against internal photoemission, the conduction edges of insulators other than silica lay 0.5 eV too low on silicon, on average, and 0.5 eV too high on germanium. Barriers for holes were 0.7 eV too high on average, and Al₂O₃'s and HfO₂'s on silicon 0.9 to 2.3 eV too high. Nine of the alloy channels weren't compared, SiGe among them. The channel's gap, which the barrier for electrons subtracts, is unchecked, as are the density, the permittivity and the bonds.", "properties": {}}, "caveats": ["By our own rule, a cell is partly crystallised if its cations' strongest Bragg peak is over half a perfect crystal's. Glassy ones have 0.15 to 0.4 of it, and some lie between.", "The hybrid's gaps of these glasses can miss those of real films by about 2 eV either way. Silica's is 9.9 eV against a measured 8.9 (Afanas'ev and Stesmans, 2000)."], "quench_ps": 13.8, "partly_crystallised": false, "density_g_cm3": 3.98, "optical_permittivity_zz": 3.286, "gap_ev": {"r2scan": 3.372, "hse06": 4.354, "dielectric_dependent_pbe0": 5.551, "dielectric_dependent_pbe0_with_vibrations": 5.273}, "cations": {"Sr": {"anions_around": 5.774, "median_bond_angstrom": 2.547}, "Ti": {"anions_around": 4.308, "median_bond_angstrom": 1.828}}, "largest_force_left_ev_angstrom": 0.049, "structure_from_learned_potential": {"lattice_angstrom": [[12.075, 0.0, 0.0], [0.0, 12.075, 0.0], [0.0, 0.0, 12.075]], "sites_fractional": [["O", 0.7807, 0.1116, 0.7632], ["O", 0.7859, 0.8392, 0.9021], ["O", 0.6203, 0.0097, 0.937], ["O", 0.3338, 0.6964, 0.9533], ["Sr", 0.42, 0.9871, 0.6439], ["O", 0.4379, 0.0294, 0.4547], ["O", 0.6012, 0.0482, 0.1921], ["O", 0.0837, 0.8832, 0.8627], ["O", 0.4186, 0.811, 0.2426], ["Sr", 0.4472, 0.1332, 0.0735], ["Sr", 0.923, 0.465, 0.9318], ["O", 0.0856, 0.0002, 0.4456], ["O", 0.2634, 0.2139, 0.0229], ["Sr", 0.7627, 0.766, 0.5711], ["O", 0.8966, 0.6252, 0.494], ["O", 0.2625, 0.088, 0.6909], ["Sr", 0.7685, 0.2811, 0.4684], ["O", 0.7063, 0.8053, 0.3786], ["Ti", 0.9537, 0.0147, 0.5103], ["O", 0.3687, 0.9464, 0.9683], ["Sr", 0.916, 0.9506, 0.7857], ["Ti", 0.375, 0.4146, 0.1194], ["Ti", 0.6744, 0.0669, 0.6755], ["Sr", 0.6289, 0.0023, 0.3853], ["O", 0.3351, 0.8312, 0.7491], ["Sr", 0.1237, 0.6989, 0.9222], ["Sr", 0.3, 0.6847, 0.1521], ["Ti", 0.7107, 0.1453, 0.1549], ["O", 0.553, 0.3169, 0.452], ["O", 0.9936, 0.8264, 0.2767], ["Ti", 0.0299, 0.6953, 0.1937], ["O", 0.7072, 0.1008, 0.5364], ["O", 0.2353, 0.4702, 0.1116], ["Sr", 0.0572, 0.4308, 0.2021], ["Sr", 0.1479, 0.1742, 0.5428], ["O", 0.8559, 0.1183, 0.0994], ["Sr", 0.2204, 0.3957, 0.9089], ["Sr", 0.1545, 0.9144, 0.6638], ["Sr", 0.6044, 0.3756, 0.2555], ["Ti", 0.84, 0.56, 0.3684], ["O", 0.4209, 0.2965, 0.2038], ["Sr", 0.9954, 0.5238, 0.6444], ["O", 0.8512, 0.2778, 0.9187], ["O", 0.8449, 0.4228, 0.7184], ["Sr", 0.4562, 0.2858, 0.6471], ["Sr", 0.7857, 0.6909, 0.052], ["Sr", 0.2029, 0.0572, 0.8919], ["Sr", 0.6613, 0.2334, 0.8797], ["O", 0.425, 0.4115, 0.9805], ["O", 0.7989, 0.8718, 0.1573], ["O", 0.6579, 0.9124, 0.7005], ["O", 0.9359, 0.1729, 0.4857], ["O", 0.077, 0.5322, 0.8274], ["O", 0.2384, 0.8114, 0.5162], ["O", 0.0061, 0.1137, 0.8963], ["O", 0.6333, 0.2455, 0.0794], ["O", 0.6921, 0.525, 0.3763], ["O", 0.98, 0.6054, 0.0757], ["O", 0.3275, 0.4335, 0.7227], ["O", 0.606, 0.6824, 0.1086], ["Sr", 0.5535, 0.6749, 0.3033], ["Sr", 0.063, 0.752, 0.4522], ["O", 0.4413, 0.5248, 0.1997], ["O", 0.1205, 0.7779, 0.1066], ["Sr", 0.9833, 0.9342, 0.0658], ["O", 0.9048, 0.4294, 0.3456], ["Ti", 0.7161, 0.4928, 0.7572], ["Ti", 0.6541, 0.8925, 0.8595], ["Ti", 0.2005, 0.1753, 0.1596], ["O", 0.5484, 0.1317, 0.7226], ["Ti", 0.949, 0.2021, 0.0011], ["Ti", 0.8348, 0.8423, 0.2949], ["O", 0.1826, 0.545, 0.5508], ["O", 0.8566, 0.9774, 0.3725], ["O", 0.1258, 0.6204, 0.2834], ["O", 0.8652, 0.665, 0.2576], ["O", 0.0328, 0.3237, 0.0358], ["O", 0.6855, 0.6064, 0.6651], ["O", 0.0793, 0.0937, 0.1243], ["Sr", 0.5278, 0.5859, 0.9588], ["Sr", 0.2896, 0.4978, 0.3713], ["O", 0.4291, 0.5975, 0.4584], ["O", 0.0117, 0.0614, 0.6507], ["Ti", 0.386, 0.8224, 0.8893], ["O", 0.7271, 0.5378, 0.9023], ["Sr", 0.3318, 0.6744, 0.6095], ["O", 0.5395, 0.7919, 0.8901], ["Sr", 0.3934, 0.2059, 0.3753], ["Sr", 0.9381, 0.2317, 0.7293], ["Ti", 0.2251, 0.4152, 0.6182], ["Sr", 0.9588, 0.1453, 0.2877], ["O", 0.6072, 0.3915, 0.7323], ["O", 0.9338, 0.8699, 0.5825], ["O", 0.292, 0.3299, 0.511], ["O", 0.1494, 0.2643, 0.2736], ["Sr", 0.5516, 0.8723, 0.1064], ["O", 0.1026, 0.3396, 0.6607], ["O", 0.7431, 0.2133, 0.284], ["Sr", 0.5734, 0.4979, 0.534], ["Sr", 0.3013, 0.9233, 0.3531], ["O", 0.3051, 0.088, 0.2219]]}, "structure_after_r2scan": {"lattice_angstrom": [[12.114, 0.06, -0.022], [0.06, 12.093, -0.022], [-0.022, -0.022, 12.107]], "sites_fractional": [["O", 0.7805, 0.1183, 0.7668], ["O", 0.7892, 0.8484, 0.9093], ["O", 0.619, 0.0176, 0.9408], ["O", 0.3378, 0.6988, 0.9503], ["Sr", 0.4207, 0.9949, 0.6489], ["O", 0.4449, 0.0299, 0.4583], ["O", 0.5987, 0.0486, 0.1931], ["O", 0.0811, 0.8836, 0.8587], ["O", 0.418, 0.8074, 0.2418], ["Sr", 0.4487, 0.1324, 0.0738], ["Sr", 0.9269, 0.4654, 0.9323], ["O", 0.0766, 0.9906, 0.4446], ["O", 0.2634, 0.2091, 0.0248], ["Sr", 0.7613, 0.7711, 0.5709], ["O", 0.8968, 0.6335, 0.4927], ["O", 0.2559, 0.0861, 0.6847], ["Sr", 0.7782, 0.2808, 0.4592], ["O", 0.7002, 0.8023, 0.378], ["Ti", 0.9456, 0.0162, 0.511], ["O", 0.3691, 0.9479, 0.9687], ["Sr", 0.9142, 0.9551, 0.7824], ["Ti", 0.3756, 0.4162, 0.1308], ["Ti", 0.678, 0.0713, 0.6751], ["Sr", 0.635, 0.0064, 0.386], ["O", 0.3377, 0.8373, 0.7502], ["Sr", 0.1291, 0.6991, 0.9136], ["Sr", 0.3004, 0.6826, 0.1496], ["Ti", 0.7109, 0.1393, 0.1521], ["O", 0.5583, 0.3176, 0.4515], ["O", 0.9835, 0.8325, 0.2509], ["Ti", 0.0299, 0.6946, 0.1861], ["O", 0.7222, 0.0988, 0.5389], ["O", 0.2335, 0.4644, 0.1201], ["Sr", 0.0585, 0.4223, 0.2099], ["Sr", 0.1407, 0.1758, 0.5301], ["O", 0.8571, 0.1114, 0.0952], ["Sr", 0.2235, 0.3919, 0.9187], ["Sr", 0.1515, 0.9197, 0.6593], ["Sr", 0.6065, 0.3723, 0.2564], ["Ti", 0.8408, 0.5642, 0.3697], ["O", 0.4261, 0.2937, 0.2049], ["Sr", 0.9976, 0.5281, 0.6417], ["O", 0.8485, 0.2807, 0.9207], ["O", 0.849, 0.4282, 0.7211], ["Sr", 0.4618, 0.2924, 0.6427], ["Sr", 0.7805, 0.6894, 0.0509], ["Sr", 0.2, 0.0554, 0.8941], ["Sr", 0.6596, 0.2401, 0.881], ["O", 0.4263, 0.4206, 0.9924], ["O", 0.7736, 0.871, 0.158], ["O", 0.6623, 0.9186, 0.7063], ["O", 0.9385, 0.1695, 0.4694], ["O", 0.0802, 0.5282, 0.8276], ["O", 0.2326, 0.8105, 0.512], ["O", 0.0062, 0.1195, 0.8915], ["O", 0.6359, 0.2441, 0.0804], ["O", 0.695, 0.5248, 0.3758], ["O", 0.9747, 0.6041, 0.0741], ["O", 0.3199, 0.4081, 0.7348], ["O", 0.6005, 0.6736, 0.1079], ["Sr", 0.5523, 0.6726, 0.3054], ["Sr", 0.0539, 0.7728, 0.4403], ["O", 0.4324, 0.5229, 0.2211], ["O", 0.1231, 0.7696, 0.098], ["Sr", 0.9771, 0.9256, 0.0561], ["O", 0.9079, 0.4346, 0.3498], ["Ti", 0.7201, 0.498, 0.7584], ["Ti", 0.6571, 0.8997, 0.8645], ["Ti", 0.2005, 0.164, 0.1585], ["O", 0.551, 0.1382, 0.719], ["Ti", 0.9457, 0.2017, 0.9997], ["Ti", 0.824, 0.8353, 0.2891], ["O", 0.1907, 0.5442, 0.5638], ["O", 0.8525, 0.9647, 0.3751], ["O", 0.123, 0.6251, 0.2828], ["O", 0.8614, 0.668, 0.2577], ["O", 0.0295, 0.3196, 0.0408], ["O", 0.6909, 0.6111, 0.6665], ["O", 0.0882, 0.0753, 0.1151], ["Sr", 0.5289, 0.586, 0.9516], ["Sr", 0.2918, 0.5111, 0.3835], ["O", 0.4357, 0.6036, 0.4706], ["O", 0.0054, 0.0682, 0.6464], ["Ti", 0.3903, 0.8254, 0.8897], ["O", 0.7304, 0.5419, 0.9034], ["Sr", 0.3298, 0.6819, 0.6127], ["O", 0.5445, 0.7979, 0.8942], ["Sr", 0.3975, 0.2058, 0.3761], ["Sr", 0.9385, 0.2367, 0.7321], ["Ti", 0.2233, 0.4084, 0.6227], ["Sr", 0.9649, 0.1145, 0.2796], ["O", 0.6078, 0.4005, 0.7351], ["O", 0.9303, 0.8734, 0.5881], ["O", 0.2928, 0.3316, 0.5103], ["O", 0.14, 0.246, 0.2725], ["Sr", 0.5539, 0.869, 0.1103], ["O", 0.0929, 0.3399, 0.645], ["O", 0.7449, 0.2047, 0.2812], ["Sr", 0.583, 0.5007, 0.5341], ["Sr", 0.3097, 0.9224, 0.3552], ["O", 0.3095, 0.0843, 0.2239]]}, "run_times": ["r²SCAN and HSE06 on the channel's crystal in our DFT code (8 atoms): 9 s on 16 vCPUs (AMD EPYC).", "melt, quench and vibrations of the glass with PET-MAD, 6 runs (101 atoms): 1,499 to 1,997 s each on 4 vCPUs (AMD EPYC).", "r²SCAN relaxation of the glass in our DFT code, 6 runs (101 atoms): 167 to 757 s each on 16 vCPUs (AMD EPYC, Intel Xeon).", "levels of the glass in our DFT code, once with HSE06 and twice with dielectric-dependent PBE0, 6 runs (101 atoms): 287 to 1,269 s each on 16 vCPUs (AMD EPYC, Intel Xeon).", "melt and quench of the insulator on the channel with PET-MAD, 10 runs (233 atoms): 551 to 1,121 s each on 16 vCPUs (AMD EPYC, Intel Xeon).", "r²SCAN relaxation of the stack in our DFT code, 10 runs (233 atoms): 143 to 611 s each on 16 vCPUs (AMD EPYC, Intel Xeon)."]}